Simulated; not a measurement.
{"formula": "Sr2Ir2ZnGa", "space_group": "Ibam", "property": "Mössbauer parameters", "of": {"nucleus": "193Ir"}, "method": {"name": "r²SCAN", "program": "dft", "known_error": "These runs use's own PAW data, which differ from the ground state's."}, "notes": ["Spin–orbit coupling is left out, which can move the gradients at and beside Ir. In our tests it moved some heavy elements' by next to nothing, and Bi's in Bi₂Se₃ by over half.", "Where the asymmetry is near 1, the signs and Vzz's axis say little."], "structure": {"cell": {"a": 6.209, "b": 13.908, "c": 6.222}, "sites": [["Sr", "8j", 0.2467, 0.1696, 0], ["Ir", "8j", 0.2412, 0.4085, 0], ["Zn", "4a", 0, 0, 0.25], ["Ga", "4b", 0.5, 0, 0.25]], "relaxed_in": "r²SCAN", "starting_structure": "a calculated one from the Alexandria database"}, "values": {"sites": {"Ir": {"isomer_shift_mm_per_s": 1.23, "quadrupole_splitting_mm_per_s": 0.31, "Vzz_1e21_V_per_m2": 1.76, "asymmetry": 0.96, "Vzz_axis": "at 39° to its shortest bond (to Ga)"}}}, "ground_state": {"method": "r²SCAN", "program": "dft", "energy_above_hull_meV_per_atom": 73, "magnetic_order": "none"}, "notes_on_the_results": {"notes": ["The parameters are for atoms at rest. Velocities are for the γ ray of 73 keV. The splitting has the sign of eQVzz, for the ground level's tabulated quadrupole moment Q of +751 mb (Stone, IAEA, INDC(NDS)-0833, 2021).", "At Ir, a coarser mesh of k-points changes the quadrupole splitting by 0.03 mm/s.", "By Löwdin's projections in the DFT code, Ir's d orbitals hold 8.39 electrons, and dxy + dx²−y² − (dxz + dyz)/2 − dz² is +0.04, with z along the axis of Vzz. These counts move charge from anions to cations, so they compare only between sites with like neighbours, and to about 0.03 electron. A positive imbalance makes Vzz more positive, but uneven p orbitals, which aren't counted, often outweigh it.", "The isomer shift is against Ir metal, from the density at the nucleus by a straight line that is fitted to the measured shifts of 7 sites. So few sites make the known error itself unsure, and five of them are complex ions, which we calculated in salts of our own choice."]}, "run_times": {"this_property": ["r²SCAN single point with electric field gradients (12 atoms, 720 k-points): 60 s on 4 vCPUs (Intel Xeon).", "r²SCAN single point with electric field gradients on a coarser k-mesh as a check (12 atoms, 320 k-points): 44 s on 4 vCPUs (Intel Xeon).", "r²SCAN single point (12 atoms, 320 k-points): 38 s on 4 vCPUs (AMD EPYC).", "Together these used 9.5 vCPU-minutes."]}}